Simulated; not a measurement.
{"formula": "Ni3PtAl4", "space_group": "P4/mmm", "property": "Bader charges", "method": {"name": "r²SCAN, with Bader's analysis of the density", "program": "our DFT code", "known_error": "In our tests on over 100 crystals, our DFT code's and VASP's mean charges of an element differed by 0.01 e in the median, and by about 0.3 e at most, in perchlorates, where our DFT code's match a calculation with all the electrons."}, "notes": ["Sites are numbered by element in the order of the structure's list, and are given only where an element's atoms differ by 0.05 e or more.", "A Bader charge is not an oxidation state: in a salt it's usually smaller, and in an alloy it also counts how the atoms share the space.", "Our own script averages the atoms' charges, and gives any maximum of the density on a bond between two like atoms of a non-metal or metalloid to those atoms.", "Electrons between the atoms, as in an electride, count as an atom's unless the density has a maximum there.", "The values leave out spin–orbit coupling."], "values": {"mean_charges_e": {"Ni": -1.85, "Pt": -2.1, "Al": 1.91}, "charges_of_unlike_sites_e": {"Al1": 1.85, "Al2": 1.98}, "mean_basin_volumes_Å3": {"Ni": 17.8, "Pt": 23.0, "Al": 5.7}}, "structure": {"cell": {"a": 2.899, "c": 11.819}, "sites": [["Ni", "1a", 0, 0, 0], ["Ni", "2g", 0, 0, 0.2391], ["Pt", "1b", 0, 0, 0.5], ["Al", "2h", 0.5, 0.5, 0.1198], ["Al", "2h", 0.5, 0.5, 0.3582]], "relaxed_in": "r²SCAN", "starting_structure": "a calculated one from the Materials Project"}, "ground_state": {"method": "r²SCAN", "program": "our DFT code", "energy_above_hull_meV_per_atom": 37, "magnetic_order": "none"}, "notes_on_the_results": {"notes": ["The remaining notes are on the crystal's structure and ground state.", "Another structure of this formula, one from OQMD in space group R3, lies 9 meV per atom below the crystal."]}, "run_times": {"this_property": ["Our DFT code, r²SCAN single point with Bader charges (8 atoms, 864 k-points): 31 s on 4 vCPUs (Intel Xeon)."]}}